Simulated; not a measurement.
{"title": "A matched pair for the selective deposition of Ru: RuCpEt(CO)₂, with no inhibitor, on TiN(100) and on SiO₂", "precursor": "RuCpEt(CO)₂ [dicarbonyl(cyclopentadienyl)(ethyl)ruthenium]", "co-reactant": "H₂ [hydrogen]", "series": ["Selective deposition: RuCpEt(CO)₂ [dicarbonyl(cyclopentadienyl)(ethyl)ruthenium], with no inhibitor, on two surfaces. The first is each member in turn, and the second is amorphous SiO₂ with 4.1 OH per nm²", "Selective deposition: each precursor, with no inhibitor, on two surfaces. The first is bare TiN(100), and the second is amorphous SiO₂ with 4.1 OH per nm²"], "method": "Plane-wave PAW DFT, on periodic slabs. Learned potentials quenched any glass and proposed the poses and paths, and r²SCAN+rVV10 refined the lowest, so it gives the structures, bond lengths and charges. The other functionals' energies are single points on those structures, with hybrids only where the slab has a gap. A lower pose or path may exist, and only a few sorts of first reaction were searched.", "known_errors": "Such calculations failed our test of whether they predict a measured selectivity. A kinetic rule, which we fixed beforehand, turned their energies into a call of growth on one surface, on the other, or with no selectivity. It was right for 22 of 50 published cases (44%), where always saying “no selectivity” is right for 25. Of the 25 selective cases it got 6 and had 3 backwards, and it called 9 of the other 25 selective. Where all the functionals agreed it was right for 19 of 38. On 24 further cases it got 11, as does that same guess. This tests the slabs, the energies and that rule together, and says nothing of any one energy's accuracy. The simpler comparisons of rates that are given here weren't tested themselves, and neither they nor the methods' agreement should be read as a forecast of whether or where a film grows. Each surface is one small, ideal patch, which is taken to stay as it is. A rate is that of the most reactive site that was found, however scarce, so a face with few such sites can seem as reactive as one with many. Steps, grain boundaries, dirt, later reactions, the precursor's decomposition in the gas and the growth of nuclei are left out, so a ratio of first steps' rates isn't a film's selectivity. This method's transition states missed our check against measurements: r²SCAN+rVV10 put 18 of 19, mostly of small molecules on silicon and metals, lower against the gas than experiments do, and was off by 0.38 eV on average (76% of their mean size, or 3.7 decades in a rate at 250 °C), and rev-vdW-DF2 by 0.30 eV (59%). A second check judged r²SCAN+rVV10's mean errors by pass marks that we fixed beforehand. Its measurements are mostly of small molecules, and its desorptions mostly of weakly bound ones, near 200 K. The 55 free-energy barriers to desorption from metals were 22% off, mostly too high, which passes, but is no better than guessing one value for all (rev-vdW-DF2 was 30% off, mostly too low, and misses). Without Au and Ag r²SCAN+rVV10's error is 32%, which would miss. The 31 on bare oxides and graphite were 18% off, which passes (rev-vdW-DF2 was 29% off, and misses). The 20 prefactors of desorption were 1.5 decades off, mostly too high, which only just passes, but is no better than guessing one value for all. The 16 free-energy barriers to a first reaction on metals were 26% off, mostly too low, which misses (rev-vdW-DF2 was 26% off, mostly too low, and misses). The 14 free-energy barriers to a layer's decomposition on metals were 51% off, mostly too high, which misses, and is no better than guessing one value for all (rev-vdW-DF2 was 50% off, and misses). The worst was four times too high, in a perfect layer that left its fragments no free site, and 3 more layers gave no value. The 10 chances that a precursor reacts at a collision were 4.2 decades off, too high in 8, which misses, and is no better than guessing one value for all (rev-vdW-DF2 was 4.0 decades off, too high in 8, and misses). About half of those references are our estimates from the dose that saturates a face, whereas the calculation is for its best site. The 12 chances that H₂ or CH₄ reacts at a collision with a metal were 1.6 decades off, too high in 12, which passes (rev-vdW-DF2 was 1.0 decades off, too high in 10, and passes). The 43 full layers' densities were 27% off, which misses. On metals the outcome was right for 42 of 43 molecules that react on heating, and 18 of 27 that leave whole, which misses. Another 5 of its slowest cases hadn't ended. No rate was checked for a precursor of Mo, Ru or Hf, on a native oxide, or for any precursor on a layer. The SiO₂ slab isn't in its lowest form. The values here count from the slab as it was prepared, unless they say otherwise.", "definitions": "Energies are electronic ones, in eV, with no zero-point term. A binding energy, a top and a reaction energy count from the surface and the molecule apart, and are negative where they lie lower. A reaction's top is its highest saddle, or what stands in for one, and its products may lie higher still. Its barrier is that top above the whole molecule's bound state, as it's given. No barrier was searched between that state and the gas or a path's start, so the desorption barrier is taken as the binding's size. A reaction's values are those of the site where its path was followed, and its product may lie lower at another. A table of the fastest reaction's rates takes each method's own fastest at each temperature. A star marks what is bound to the surface, and ·H a molecule or ligand that has taken up a hydrogen.", "rates": {"about": "Rates are by transition-state theory, from each named method's energies on r²SCAN+rVV10's structures, with a value for each temperature. The spread is the range of the methods' logarithms. rev-vdW-DF2 and optB88-vdW are close kin, so their agreement shows little. Gases are ideal, with their translation, rigid rotation, symmetry number and spin. Calculated vibrations are r²SCAN+rVV10's harmonic ones, of the whole molecule and of the surface's light atoms that it engages. A small imaginary one counts as real, and any under 50 cm⁻¹ is raised to that. Estimated vibrations come from a rule of ours, which turns a gas's rigid motions into soft vibrations and is fitted to calculated ones, so their prefactors are only typical ones. On 919 calculated states, most of them outside that fit, it misses the free energy's thermal part by 12% on average (about 13-fold in a rate at 280 °C), and by far more with bulky ligands, so it's shifted to match a like calculated state where there is one. Where H₂ meets a precursor's fragment, the estimate for a top or an added product is instead the median of the like calculated ones, which misses those by 7% on average. Every site is taken to cover 0.2 nm², to match the calculated one, to ignore its neighbours and to trap each molecule that strikes it while it's empty. Desorption follows from that by detailed balance. “At once” marks a constant over kT/h, about 10¹³ s⁻¹, where this theory fails and no spread is given. A reaction's rate is how fast an unreacted site is converted for good, if that were its only reaction. A product can fall back until its by-product leaves, or until a further step uses it up, which is assumed to take a second. Only the time that a site spends unreacted is counted, so a rate can exceed that step's. An H atom that splits off an arriving molecule on a metal is assumed not to return. The rate includes the wait for a molecule, so it can't exceed the collisions, and methods that all reach that limit may still differ on the barrier. Tunnelling, other conformers and a weakly bound molecule's free gliding are left out, so the spread isn't the whole error. These are single steps on an ideal face, and not rates of growth.", "celsius": [150, 250, 350], "pressures_Pa": {"co-reactant": 100}}, "surfaces": {"TiN(100)": {"is": "bare TiN(100)", "work_function_eV": {"r²SCAN+rVV10": 2.79}}, "SiO₂": {"is": "amorphous SiO₂ with 4.1 OH per nm²", "note": "This is one patch of 1.5 nm² of one glass, whose sites differ from each other and from other patches'. It has strained small rings, and hollows about 5 Å deep.", "slab's_band_edges_from_the_vacuum_eV": {"r²SCAN+rVV10": {"highest_filled": -8.15, "lowest_empty": -1.93}, "HSE06-D3(BJ)": {"highest_filled": -9.09, "lowest_empty": -1.75}}}}, "precursor_on_the_clean_surfaces": {"TiN(100)": {"cell": "1.16 nm², 104 atoms before the gas, 3×3 k-points and 540 eV", "whole_molecule": {"held_by": "4 bonds between its C and the face's Ti and 2 bonds between its O and the face's Ti", "shortest_distances_Å": {"its C to the face's Ti": 2.24, "its O to the face's Ti": 2.13}, "its_most_stretched_bond": "C–O, by 7%", "bader_charge_of_the_bound_molecule_e": -1.21, "binding_energy_eV": {"r²SCAN+rVV10": -1.76, "rev-vdW-DF2": -1.28, "optB88-vdW": -1.52, "spread": "0.48 eV (27%)"}, "vibrations": "calculated", "desorption": {"log10_prefactor_per_second_at_250_C": 19.5, "log10_rate_constant_per_second": {"r²SCAN+rVV10": [-1.1, 2.9, 5.5], "rev-vdW-DF2": [4.6, 7.5, 9.4], "optB88-vdW": [5.1, 7.4]}}}, "fastest_reaction_by_r²SCAN+rVV10_at_250_C": {"equation": "RuCpEt(CO)₂ → Ru(C₅H₅)(CO)₂* + Et*", "doubts": ["Some of these results are doubtful; see the notes after them."], "sort": "scission of its Ru–Et bond", "lengths_at_its_top_Å": {"Ru–C, parting": 2.69}, "bader_charge_of_the_gas's_atoms_at_its_end_e": -1.23, "barrier_eV": {"r²SCAN+rVV10": 1.43, "rev-vdW-DF2": 1.22, "optB88-vdW": 1.23, "spread": "0.21 eV (15%)"}, "top_eV": {"r²SCAN+rVV10": -0.33, "rev-vdW-DF2": -0.06, "optB88-vdW": -0.29, "spread": "0.27 eV (82%)"}, "reaction_energy_eV": {"r²SCAN+rVV10": -2.45, "rev-vdW-DF2": -1.82, "optB88-vdW": -2.15, "spread": "0.63 eV (26%)"}, "vibrations": "calculated", "log10_prefactor_per_second_at_250_C": 15.3, "notes_on_the_results": {"doubts": ["Its reaction energy is that of a lower form of the product, to which no way was calculated."]}}, "log10_rate_of_the_fastest_reaction_per_site_per_second": {"rev-vdW-DF2": [0.1, 0.1, -0.3], "optB88-vdW": [0.6, 2.4, 1.9]}, "other_reactions": [{"equation": "RuCpEt(CO)₂ → RuC₉H₁₀O₂*, with new covalent bonds", "doubts": ["Some of these results are doubtful; see the notes after them."], "r²SCAN+rVV10": {"top_eV": -0.88, "reaction_energy_eV": -1.43}, "notes_on_the_results": {"doubts": ["At 250 °C its product mostly falls back.", "Its saddle is very loose, or another motion's."]}}, {"equation": "RuCpEt(CO)₂ → Ru(C₅H₅)Et(CO)* + CO*", "doubts": ["Some of these results are doubtful; see the notes after them."], "r²SCAN+rVV10": {"reaction_energy_eV": -1.26}, "notes_on_the_results": {"doubts": ["At 250 °C its product mostly falls back.", "Its reaction energy is that of a lower form of the product, to which no way was calculated."]}}, {"equation": "RuCpEt(CO)₂ → C₉H₉O₂Ru* + H*, by C–H scission, with the H going to the face's N", "r²SCAN+rVV10": {"top_eV": -0.11, "reaction_energy_eV": -0.49}, "notes_on_the_results": {"doubts": ["At 250 °C its product mostly falls back."]}}]}, "SiO₂": {"cell": "1.45 nm², 101 atoms before the gas, 1×1 k-points and 540 eV", "doubts": ["Some of these results are doubtful; see the notes after them."], "whole_molecule": {"held_by": "2 hydrogen bonds between its O and the face's H", "shortest_distances_Å": {"its O to the face's H": 1.78}, "bader_charge_of_the_bound_molecule_e": 0.03, "binding_energy_eV": {"r²SCAN+rVV10": -1.08, "rev-vdW-DF2": -0.96, "optB88-vdW": -1.32, "HSE06-D3(BJ)": -1.16, "ωB97M-V": -1.03, "spread": "0.36 eV (33%)"}, "vibrations": "calculated", "desorption": {"log10_prefactor_per_second_at_250_C": 19.2, "log10_rate_constant_per_second": {"r²SCAN+rVV10": [7.8, 11.4], "rev-vdW-DF2": [9.1, 11.1, 12.4], "optB88-vdW": [4.9, 7.6, 9.5], "HSE06-D3(BJ)": [6.8, 9.2, 10.8], "ωB97M-V": [8.3, 10.4, 11.8]}}}, "fastest_reaction_by_r²SCAN+rVV10_at_250_C": {"equation": "O–H* + RuCpEt(CO)₂ → O–Ru(C₅H₅)(CO)₂* + C₂H₆", "doubts": ["Its top is the highest structure on the lowest way through all that DFT's search calculated, and may be no true saddle.", "Some of these results are doubtful; see the notes after them."], "sort": "exchange of its Et with the face's O–H", "lengths_at_its_top_Å": {"O–H, parting": 1.42, "Ru–C, parting": 2.34, "H–C, forming": 1.39, "Ru–O, forming": 3.1}, "barrier_eV": {"r²SCAN+rVV10": 1.19, "rev-vdW-DF2": 1.11, "optB88-vdW": 1.16, "HSE06-D3(BJ)": 1.22, "ωB97M-V": 1.09, "spread": "0.13 eV (11%)"}, "top_eV": {"r²SCAN+rVV10": 0.11, "rev-vdW-DF2": 0.14, "optB88-vdW": -0.16, "HSE06-D3(BJ)": 0.06, "ωB97M-V": 0.06, "spread": "0.30 eV (273%)"}, "reaction_energy_with_the_by_product_in_the_gas_eV": {"r²SCAN+rVV10": -1.17, "rev-vdW-DF2": -1.12, "optB88-vdW": -1.42, "HSE06-D3(BJ)": -1.27, "ωB97M-V": -1.4, "spread": "0.30 eV (26%)"}, "desorption_barrier_of_the_by_product_eV": {"r²SCAN+rVV10": 0.19, "rev-vdW-DF2": 0.16, "optB88-vdW": 0.24, "HSE06-D3(BJ)": 0.19, "ωB97M-V": 0.19, "spread": "0.08 eV (42%)"}, "vibrations": "calculated", "log10_prefactor_per_second_at_250_C": 14.1, "notes_on_the_results": {"doubts": ["An approximate top stands in for its transition state, so its rate is rough."]}}, "log10_rate_of_the_fastest_reaction_per_site_per_second": {"r²SCAN+rVV10": [-2.1, -2.0, -1.8], "rev-vdW-DF2": [-2.5, -2.2, -2.0], "optB88-vdW": [1.0, 0.6, 0.4], "HSE06-D3(BJ)": [-1.4], "ωB97M-V": [-1.4, -1.4]}, "other_reactions": [{"equation": "O–H* + RuCpEt(CO)₂ → O–RuEt(CO)₂* + CpH", "doubts": ["Some of these results are doubtful; see the notes after them."], "r²SCAN+rVV10": {"top_eV": 0.49, "reaction_energy_with_the_by_product_in_the_gas_eV": 1.08, "the_same_with_the_product_settled_to_a_lower_form_which_the_rates_do_not_use_eV": 0.85}, "notes_on_the_results": {"doubts": ["Its rate has the by-product leave before the product takes its settled form, which has more bonds to the face. If the two go together, the reaction may last more readily than its rate says, by up to 2.1 decades in r²SCAN+rVV10 at 250 °C."]}}, {"equation": "RuCpEt(CO)₂ → Ru(C₅H₅)Et(CO)* + CO", "r²SCAN+rVV10": {"top_eV": 1.34, "reaction_energy_with_the_by_product_in_the_gas_eV": 1.46, "the_same_with_the_product_settled_to_a_lower_form_which_the_rates_do_not_use_eV": 1.31}}], "notes_on_the_results": {"doubts": ["D3's coefficients for Ru switch near these structures, by a step of about 0.08 eV for each such atom, so HSE06-D3(BJ)'s values are less sure."]}}}, "co_reactant_on_the_clean_surface": {"TiN(100)": {"cell": "1.16 nm², 104 atoms before the gas, 3×3 k-points and 510 eV", "whole_molecule": {"held_by": "no bond or hydrogen bond, going by distances", "shortest_distances_Å": {"its H to the face's Ti": 2.24}, "bader_charge_of_the_bound_molecule_e": -0.02, "binding_energy_eV": {"r²SCAN+rVV10": -0.18, "rev-vdW-DF2": -0.12, "optB88-vdW": -0.13, "spread": "0.06 eV (33%)"}, "vibrations": "calculated", "desorption": {"log10_rate_constant_per_second": {"r²SCAN+rVV10": ["at once", "at once", "at once"], "rev-vdW-DF2": ["at once", "at once", "at once"], "optB88-vdW": ["at once", "at once", "at once"]}}}, "fastest_reaction_by_r²SCAN+rVV10_at_250_C": {"equation": "H₂ → H* + H*, on the face's metal atoms", "doubts": ["Some of these results are doubtful; see the notes after them."], "sort": "scission of its H–H bond on the face's metal atoms", "lengths_at_its_top_Å": {"H–H, parting": 1.4}, "bader_charge_of_the_gas's_atoms_at_its_end_e": -1.01, "barrier_eV": {"r²SCAN+rVV10": 1.18, "rev-vdW-DF2": 1.27, "optB88-vdW": 1.26, "spread": "0.09 eV (8%)"}, "top_eV": {"r²SCAN+rVV10": 1.01, "rev-vdW-DF2": 1.16, "optB88-vdW": 1.13, "spread": "0.15 eV (15%)"}, "reaction_energy_eV": {"r²SCAN+rVV10": 0.34, "rev-vdW-DF2": 0.64, "optB88-vdW": 0.52, "spread": "0.30 eV (88%)"}, "vibrations": "calculated", "log10_prefactor_per_second_at_250_C": 12.2, "notes_on_the_results": {"doubts": ["By r²SCAN+rVV10 at 250 °C its H could return within a second, so its rate holds only if that H is carried off."]}}, "log10_rate_of_the_fastest_reaction_per_site_per_second": {"r²SCAN+rVV10": [-7.3, -5.1, -3.6], "rev-vdW-DF2": [-9.1, -6.6, -4.8], "optB88-vdW": [-8.8, -6.3, -4.6], "spread": [1.8, 1.2]}, "other_reactions": [{"equation": "H₂ → H* + H*, with one H going to the face's N", "r²SCAN+rVV10": {"top_eV": 0.68, "reaction_energy_eV": 0.59}, "notes_on_the_results": {"doubts": ["At 250 °C its product mostly falls back."]}}]}}, "co_reactant_on_what_the_precursor_leaves_at_250_C": {"SiO₂": {"the_fragment": "It's the product of O–H* + RuCpEt(CO)₂ → O–Ru(C₅H₅)(CO)₂* + C₂H₆. The fragment is taken as given. By r²SCAN+rVV10 at 250 °C and 10 Pa it forms at 10^-2.0 s⁻¹ for each site. That first reaction has doubts of its own. An atom that is called the face's may be the fragment's.", "cell": "1.45 nm², 115 atoms before the gas, 1×1 k-points and 540 eV", "whole_molecule": {"held_by": "no bond or hydrogen bond, going by distances", "shortest_distances_Å": {"its H to the face's H": 2.19}, "bader_charge_of_the_bound_molecule_e": 0.01, "binding_energy_eV": {"r²SCAN+rVV10": -0.1, "rev-vdW-DF2": -0.09, "optB88-vdW": -0.11, "HSE06-D3(BJ)": -0.11, "ωB97M-V": -0.1, "spread": "0.02 eV (20%)"}, "vibrations": "calculated", "desorption": {"log10_rate_constant_per_second": {"r²SCAN+rVV10": ["at once", "at once", "at once"], "rev-vdW-DF2": ["at once", "at once", "at once"], "optB88-vdW": ["at once", "at once", 13.1], "HSE06-D3(BJ)": ["at once", "at once", 13.1], "ωB97M-V": ["at once", "at once", "at once"]}}}, "fastest_reaction_by_r²SCAN+rVV10_at_250_C": {"equation": "Ru(C₅H₅)(CO)₂* + H₂ → RuH(C₅H₅)(CO)₂* + H*, with that H on an atom that held the fragment, and then RuC₇H₆O₂ leaves to the gas", "doubts": ["Some of these results are doubtful; see the notes after them."], "sort": "scission of its H–H bond across the fragment's bond to the face", "lengths_at_its_top_Å": {"H–H, parting": 0.76, "H–O, forming": 2.11, "Ru–H, forming": 2.37}, "barrier_eV": {"r²SCAN+rVV10": 1.15, "rev-vdW-DF2": 1.13, "optB88-vdW": 1.13, "HSE06-D3(BJ)": 1.19, "ωB97M-V": 1.19, "spread": "0.06 eV (5%)"}, "top_eV": {"r²SCAN+rVV10": 1.06, "rev-vdW-DF2": 1.04, "optB88-vdW": 1.02, "HSE06-D3(BJ)": 1.08, "ωB97M-V": 1.09, "spread": "0.07 eV (7%)"}, "reaction_energy_with_the_by_product_in_the_gas_eV": {"r²SCAN+rVV10": 0.25, "rev-vdW-DF2": 0.29, "optB88-vdW": 0.64, "HSE06-D3(BJ)": 0.24, "ωB97M-V": 0.35, "spread": "0.40 eV (160%)"}, "desorption_barrier_of_the_by_product_eV": {"r²SCAN+rVV10": 0.9, "rev-vdW-DF2": 0.83, "optB88-vdW": 1.1, "HSE06-D3(BJ)": 1.02, "ωB97M-V": 0.96, "spread": "0.27 eV (30%)"}, "vibrations": "calculated", "log10_prefactor_per_second_at_250_C": 12.0, "notes_on_the_results": {"doubts": ["Its by-product was taken away and the rest relaxed. A short scan of any bond that held it met nothing harder than the reaction itself, but no saddle was searched for, so the rate is an upper limit."]}}, "log10_rate_of_the_fastest_reaction_per_site_per_second": {"r²SCAN+rVV10": [-8.7, -6.1, -4.4], "rev-vdW-DF2": [-8.5, -6.0, -4.2], "optB88-vdW": [-8.3, -5.8, -4.1], "HSE06-D3(BJ)": [-8.9, -6.3, -4.5], "ωB97M-V": [-9.0, -6.4, -4.6], "spread": [0.7, 0.6, 0.5]}, "other_reactions": [{"equation": "Ru(C₅H₅)(CO)₂* + H₂ → RuH(CO)₂* + CpH", "r²SCAN+rVV10": {"top_eV": 1.81, "reaction_energy_with_the_by_product_in_the_gas_eV": 1.3}, "notes_on_the_results": {"doubts": ["At its path's end the fragment's metal has lost its last bond to the face, which the equation doesn't show."]}}]}}, "comparison": {"about": "These are calculated steps on ideal slabs, and no forecast of whether or where a film grows, even where the methods agree. A rule that we built on such steps called 22 of 50 published cases of selective deposition rightly (44%), where always saying “no selectivity” gets 25. What follows comes from the same states as the rates above. The precursor's uptake is how often an empty site gains it for at least a second. Where the bound molecule stays that long, every collision is assumed to count, less any that a calculated saddle before that state turns back. Otherwise it's the collisions times the chance of its likeliest reaction that leaves its central atom there. It has a range where a product can fall back or carry that atom off, or where the whole molecule, if it ignored its neighbours, would fill most sites but leaves within a second, as the further step that uses that state up takes a second or no time. Where r²SCAN+rVV10 has a by-product leave within that second, its calculated exit is the further step, and gives no range.", "log10_of_the_precursor's_uptake_on_TiN(100)_over_that_on_SiO₂": {"r²SCAN+rVV10": [6.3, "4.7 to 6.1", "4.1 to 5.6"], "rev-vdW-DF2": ["2.7 to 4.8", "2.4 to 3.5"], "optB88-vdW": ["2.0 to 3.1", 1.8]}, "at_250_C": "By r²SCAN+rVV10, on TiN(100) the precursor is taken up by reacting (RuCpEt(CO)₂ → Ru(C₅H₅)(CO)₂* + Et*), at about 10^3 s⁻¹, or at about 10^4 s⁻¹ if the whole molecule, which fills most sites but leaves within a second, is used up at once. On TiN(100) that uptake is an empty site's, but most sites hold the whole molecule, and so react at about 10^1 s⁻¹. On SiO₂ the precursor is taken up by reacting (O–H* + RuCpEt(CO)₂ → O–Ru(C₅H₅)(CO)₂* + C₂H₆), at very roughly 10^-2 s⁻¹. On SiO₂ the top is approximate, so the rate is rough. Its calculated uptake is at least tenfold faster on TiN(100) by all 3 methods. It's over 1 s⁻¹ on both by optB88-vdW."}, "run_times": {"about": "Measured hours of all the calculations that this pair draws on, most of which other records share. A card is a GPU.", "programs": ["dft", "dft", "PET-MAD-S 1.6.0", "simple-dftd3 1.7"], "r²SCAN+rVV10": {"core_hours": 1663.43, "card_hours": 0.66}, "rev-vdW-DF2": {"core_hours": 134.66}, "optB88-vdW": {"core_hours": 99.57}, "HSE06-D3(BJ)": {"core_hours": 2.03, "card_hours": 0.11}, "ωB97M-V": {"core_hours": 4.29, "card_hours": 0.27}, "searches, and other runs": {"core_hours": 336.62, "card_hours": 0.25}}}